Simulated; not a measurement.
{"formula": "MgSiAsP", "space_group": "Cc", "property": "lattice thermal conductivity", "of": {"temperature_K": 300}, "method": {"name": "the phonons' Boltzmann equation with three-phonon, four-phonon and isotope scattering, and wave-like tunnelling between branches, on forces from r²SCAN", "program": "The DFT code, phono3py 4.13 and FourPhonon 1.3, with our own scripts for the force constants", "known_error": "In our test of r²SCAN near 300 K on 44 crystals that are bonded in three dimensions, it lay typically 13% above single crystals' measured values and 50% above polycrystals', and one in ten was off by a factor of 2."}, "notes": ["As and P are ordered here on sites with like surroundings, over which a real sample may mix them at random. The conductivity is the ordered model's. Scattering by disorder is left out, so the disordered alloy's may be several times lower, above all where it mixes unlike masses.", "The conductivity is a mean over directions, for the perfect lattice as it is at 0 K, whether or not that survives to this temperature.", "The force constants were fitted to the forces in 178 randomly displaced supercells, with Born charges found by perturbation theory with r²SCAN.", "The strongest bonds set the cubic forces' share, which says little of a loosely held atom.", "The carriers' medians are weighted by the heat that each mode carries, and that of the free path needn't be the product of the other two. These medians follow whichever modes still carry the heat, so more scattering can raise them.", "Branches are counted from the lowest at each wavevector.", "The phonons' mesh has 1,782 wavevectors, and a listed mode's share of the heat is that of all its equivalent wavevectors together. The modes nearest Γ also stand for the longer waves that the mesh misses, so their shares, and those of the lowest frequencies, depend on the mesh.", "The grains' walls are taken to scatter every phonon. The values by axis within one grain have the bulk crystal's tunnelling.", "Wavevectors q are in the reciprocal axes of the conventional cell.", "The remaining notes are on the crystal's structure and ground state.", "The gap in r²SCAN is typically 20 to 30% too narrow, by our tests."], "structure": {"cell": {"a": 8.232, "b": 8.232, "c": 6.594, "beta": 127.78}, "sites": [["Mg", "4a", 0, 0.1317, 0], ["Si", "4a", 0.0118, 0.3802, 0.4996], ["As", "4a", 0.1519, 0.1429, 0.7494], ["P", "4a", 0.1127, 0.3969, 0.2502]], "relaxed_in": "r²SCAN", "starting_structure": "a calculated one from the Open Quantum Materials Database"}, "values": {"conductivity_W_per_m_K": 18, "conductivity_by_axis_W_per_m_K": {"a": 18, "b": 16, "c": 18}, "principal_conductivities_W_per_m_K": [16, 17, 21], "isotopically_pure_conductivity_W_per_m_K": 18, "conductivity_in_100_nm_grains_W_per_m_K": 7.3, "conductivity_by_axis_within_one_100_nm_grain_W_per_m_K": {"a": 7.5, "b": 6.8, "c": 7.0}, "frequency_below_which_heat_is_carried_in_100_nm_grains_cm-1": {"50%": 83, "90%": 178}, "percent_of_heat_by_the_lowest_three_branches_in_100_nm_grains": 59, "lattice_thermal_diffusivity_mm2_per_s": 11, "isochoric_heat_capacity_MJ_per_m3_K": 1.61, "heat_carriers": {"median_free_path_nm": 210, "median_speed_km_per_s": 3.4, "median_lifetime_ps": 51, "percent_of_heat_capacity_that_carries_half_the_heat": 0.63}, "frequency_below_which_heat_is_carried_cm-1": {"50%": 51, "90%": 132}, "percent_of_heat_by_frequency_cm-1": {"0 to 20": 7, "20 to 40": 30, "40 to 60": 21, "60 to 80": 17, "80 to 100": 7, "100 to 120": 5, "120 to 140": 4, "140 to 160": 3, "160 to 180": 1, "over 180": 4}, "percent_of_heat_by_branch": {"1": 29, "2": 31, "3": 22, "4": 3, "5": 4, "6": 2, "7 to 24": 9}, "modes_that_carry_the_most_heat": [{"branch": 1, "at": "q = (0, 0, 1/11)", "equivalent_wavevectors": 2, "frequency_cm-1": 24, "speed_km_per_s": 4.0, "lifetime_ps": 470, "percent_of_heat": 2.2}, {"branch": 3, "at": "q = (1/9, 0, −1/11)", "equivalent_wavevectors": 2, "frequency_cm-1": 35, "speed_km_per_s": 6.8, "lifetime_ps": 150, "percent_of_heat": 1.8}, {"branch": 3, "at": "q = (1/9, 1/9, −1/11)", "equivalent_wavevectors": 4, "frequency_cm-1": 44, "speed_km_per_s": 6.3, "lifetime_ps": 100, "percent_of_heat": 1.8}, {"branch": 1, "at": "q = (1/9, 0, −1/11)", "equivalent_wavevectors": 2, "frequency_cm-1": 16, "speed_km_per_s": 4.2, "lifetime_ps": 390, "percent_of_heat": 1.8}, {"branch": 3, "at": "q = (1/9, 0, 0)", "equivalent_wavevectors": 2, "frequency_cm-1": 39, "speed_km_per_s": 6.7, "lifetime_ps": 140, "percent_of_heat": 1.8}, {"branch": 2, "at": "q = (0, 0, 1/11)", "equivalent_wavevectors": 2, "frequency_cm-1": 24, "speed_km_per_s": 4.0, "lifetime_ps": 380, "percent_of_heat": 1.8}, {"branch": 1, "at": "q = (1/9, 1/9, −1/11)", "equivalent_wavevectors": 4, "frequency_cm-1": 23, "speed_km_per_s": 4.1, "lifetime_ps": 230, "percent_of_heat": 1.7}, {"branch": 2, "at": "q = (0, 1/9, 1/11)", "equivalent_wavevectors": 4, "frequency_cm-1": 27, "speed_km_per_s": 3.7, "lifetime_ps": 280, "percent_of_heat": 1.7}], "heat_capacity_weighted_anharmonic_linewidth_percent_of_frequency": 0.67, "cubic_forces_at_classical_thermal_displacements_percent_of_harmonic": 16, "four_phonon_percent_of_heat_carrying_phonons_scattering": 6, "tunnelling_percent_of_conductivity": 0}, "ground_state": {"method": "r²SCAN", "program": "dft", "energy_above_hull_meV_per_atom": 2, "magnetic_order": "none"}, "notes_on_the_results": {"notes": ["The direction of the lowest principal value lies along b.", "The conductivity would be 7% higher without four-phonon scattering, and unchanged in the relaxation-time approximation.", "Our own correction for the longest sound waves, which phono3py's mesh samples poorly, gives 13% of the conductivity.", "By the fitted force constants, the lowest optical mode at Γ is 100 cm⁻¹, with 63% of its kinetic energy on As, 22% on Mg and 11% on P; and the lowest mode of the waves that double the cell, at q = (1/2, 1/2, 1/2), is 66 cm⁻¹, with 68% of its kinetic energy on As, 13% on Mg and 13% on Si.", "A separate calculation of its harmonic spectrum, by frozen waves, found no imaginary mode at its own wavevectors."]}, "run_times": {"this_property": ["Drawing of randomly displaced supercells: 1 s on 4 vCPUs (AMD EPYC).", "r²SCAN single point, 62 runs: from 8 s to 25 s (both of those: 40 atoms, 2×2×2 k-mesh) on 16 vCPUs, summing to 11 min.", "r²SCAN single point, 120 runs: from 8 s (24 atoms, 9 k-points) to 28 s (32 atoms, 12 k-points) on 4 vCPUs (AMD EPYC), summing to 31 min.", "r²SCAN DFPT permittivity and Born charges with their ground state (8 atoms, 80 k-points, further k-points of its own for the field's response): 27 s on 16 vCPUs (AMD EPYC).", "phono3py and FourPhonon, phonon Boltzmann transport with three-phonon scattering and randomly sampled four-phonon processes, after a fit of force constants to given forces (8 atoms, 1,782 three-phonon q-points): 6.0 min on 16 vCPUs (AMD EPYC).", "Together these used 6.8 vCPU-hours."]}}